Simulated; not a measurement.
{"formula": "Y3Co2Sn3", "space_group": "Cmcm", "property": "relaxed structure and formation energy", "method": {"name": "r²SCAN", "program": "dft", "known_error": "On magnetic metals in our tests, it missed measured formation enthalpies by 0.08 eV per atom and volumes by 2% on average. Its competing phases and elements may have used any of our builds. Put on one zero, their energies agreed within 0.13 meV per atom in nine of ten, but about one magnetic run in fifty ended in another state."}, "notes": ["A learned potential took the relaxation's first steps, and DFT finished it. No distortion of lower symmetry was looked for, except any that an order of spins or orbitals brings, so the crystal may be unstable against one.", "The values with spin–orbit coupling rest on a further run, with no atom moved and the spins started along c. All the others leave it out.", "The hull is built from a list of measured and predicted phases of these elements, in the same method. Most of those were relaxed by a learned potential and then loosely by DFT, which in a few left the potential's cell as it was.", "In our tests the cohesive energies of 22 transition metals missed by 0.4 eV per atom on average, and a compound carries its elements' errors in proportion.", "The states at the Fermi level are averaged over about 0.1 eV.", "A label such as Y1 counts that element's sites, in the structure's order.", "The formation energy is relative to hcp Y (ferromagnetic in r²SCAN, unlike the real metal; the moments lower that metal by about 40 meV per Y atom), ferromagnetic fcc Co (lower in r²SCAN than its usual form) and grey Sn.", "Our list of phases has no other structure of this formula, so none was compared.", "r²SCAN puts the magnetic metals Cr, Fe and Co too low in energy beside many of their compounds, so one that has been made can seem unstable, most of all where that element is among its competing phases. In our tests, the formation energies of CoSb, Co₂P, Zr₂Co, HfCo₂, FeGe, FeSi and Cr₃Si lay about 0.1 to 0.2 eV per atom above measured ones, but those of Pt's alloys with Cr or Fe (CrPt₃, FePt, FePt₃ and Fe₃Pt) lay about as far below. r²SCAN puts grey tin, the reference for Sn, about 0.1 eV per atom too far below white tin, the metal (against the real difference in Mehl et al., arXiv:2010.07168). So a metal's formation energy can be about 0.1 eV too high for each Sn atom, as our fit to measured intermetallics also finds, with a wide scatter. That changes its energy above the hull only where elemental Sn is a competing phase.", "r²SCAN can give a metal moments that are too large, or that the real one lacks, and can choose the wrong order."], "caution": "Some of these results are doubtful; see the notes after them.", "structure": {"cell": {"a": 4.464, "b": 10.882, "c": 14.788}, "sites": [["Y", "4c", 0, 0.1435, 0.25], ["Y", "8f", 0, 0.423, 0.1094], ["Co", "8f", 0, 0.3007, 0.6109], ["Sn", "4c", 0, 0.8466, 0.25], ["Sn", "8f", 0, 0.1343, 0.0375]], "relaxed_in": "r²SCAN", "before_relaxation": {"source": "a calculated one from the Alexandria database", "space_group": "Cmcm", "cell": {"a": 4.432, "b": 10.792, "c": 14.863}, "sites": [["Y", "4c", 0, 0.1469, 0.25], ["Y", "8f", 0, 0.4273, 0.1106], ["Co", "8f", 0, 0.295, 0.6068], ["Sn", "4c", 0, 0.8483, 0.25], ["Sn", "8f", 0, 0.1383, 0.0369]]}}, "values": {"formation_energy_eV_per_atom": -0.559, "energy_above_hull_meV_per_atom": 81, "cohesive_energy_eV_per_atom": 4.51, "band_gap_eV": 0.0, "states_at_fermi_level_per_eV_per_atom": 0.5, "unenhanced_sommerfeld_coefficient_mJ_per_K2_per_mol_of_atoms": 1.19, "density_g_per_cm3": 6.85, "volume_Å3_per_atom": 22.45, "magnetic_order": "antiferromagnetic", "kind_of_order_is_decided_in_this_method": true, "net_moment_μB_per_formula_unit": 0.0, "formation_energy_with_spin_orbit_eV_per_atom": -0.56, "band_gap_with_spin_orbit_eV": 0.0, "states_at_fermi_level_with_spin_orbit_per_eV_per_atom": 0.51, "dimensions_of_bonding": 3, "is_polar": false, "nearest_neighbours_Å": {"Co–Sn": 2.58, "Y–Co": 3.01}, "neighbours": {"Y1": "4 Co at 3.10 Å, 5 Sn (4 at 3.14 and 1 at 3.23 Å) and 6 Y (2 at 3.68 and 4 at 3.88 Å)", "Y2": "4 Co (1 at 3.01, 2 at 3.30 and 1 at 3.52 Å), 7 Sn at 3.16 to 3.38 Å and 4 Y (1 at 3.64, 1 at 3.68 and 2 at 3.88 Å)", "Co": "4 Sn (2 at 2.58, 1 at 2.61 and 1 at 2.85 Å) and 6 Y at 3.01 to 3.52 Å", "Sn1": "2 Co at 2.61 Å (104° apart) and 7 Y (2 at 3.14, 4 at 3.16 and 1 at 3.23 Å)", "Sn2": "3 Co (2 at 2.58 and 1 at 2.85 Å), 1 Sn at 3.13 Å and 6 Y at 3.14 to 3.38 Å"}, "lowest_mixture_of_other_formulas": [{"formula": "YSn", "space_group": "Cmcm", "share_of_atoms": 0.75, "formation_energy_eV_per_atom": -0.853, "structure_is_by_analogy": true}, {"formula": "Co", "share_of_atoms": 0.25}], "energy_above_that_mixture_meV_per_atom": 81}, "notes_on_the_results": {"notes": ["In its magnetic order, a distortion strains the crystal by up to 0.2% and shifts atoms by up to 0.03 Å, which is averaged out in the structure that is given."]}, "run_times": {"relaxation_and_ground_state": ["The learned potential PET-OMat, first guess at the structure, which DFT may not use (16 atoms): 10 s on 4 vCPUs (AMD EPYC).", "r²SCAN single point, 2 runs (16 atoms): 22 s (96 k-points, light settings) and 47 s (30 k-points, spin-polarised) on 4 vCPUs (AMD EPYC).", "r²SCAN single point, 18 runs (spin-polarised): from 17 s (16 atoms, 96 k-points, light settings) to 2.0 min (32 atoms, 144 k-points) on 16 vCPUs (AMD EPYC), summing to 13 min.", "r²SCAN relaxation, 5 runs (spin-polarised): from 49 s (16 atoms, 120 k-points, 7 steps) to 2.5 min (32 atoms, 60 k-points, 6 steps) on 16 vCPUs (AMD EPYC), summing to 8.3 min.", "r²SCAN single point with band energies (32 atoms, 144 k-points, bands at 124 k-points, spin-polarised): 3.4 min on 16 vCPUs (AMD EPYC).", "r²SCAN single point with density of states (32 atoms, 30 k-points, 240-point k-mesh for the density of states, spin-polarised): 88 s on 16 vCPUs (AMD EPYC).", "r²SCAN+SOC single point with density of states (32 atoms, 30 k-points, 240-point k-mesh for the density of states): 5.6 min on 16 vCPUs (AMD EPYC).", "Together these used 8.5 vCPU-hours."]}}